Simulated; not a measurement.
{"title": "First ligand exchange, on α-cristobalite SiO₂(101) with 4.9 single silanols per nm²: SiH₂I₂ binds at O–H and loses I as HI, helped by one NMe₃ from the gas, which leaves bound to the hydrogen halide", "sort": "first ligand exchange", "process": "Steps of this sort occur in a precursor's half-cycle of atomic layer deposition. These molecules and this surface are one of many combinations that were calculated for comparison, and need not be a working process.", "equation": "O–H* + SiH₂I₂ + NMe₃ → O–SiH₂I* + NMe₃·HI", "notation": "A star marks what is bound to the surface. Energies from the gas include the helping molecule's own adsorption.", "surface": "α-cristobalite SiO₂(101) with 4.9 single silanols per nm²", "molecules": ["SiH₂I₂, diiodosilane", "NMe₃, trimethylamine"], "series": [{"series": "on α-cristobalite SiO₂(101) with 4.9 single silanols per nm²: SiH₂L₂ binds at O–H and loses L as HL, helped by one NMe₃ from the gas, which leaves bound to the hydrogen halide", "what_changes": "the ligand L", "here": "I"}, {"series": "on α-cristobalite SiO₂(101) with 4.9 single silanols per nm²: SiH₂I₂ binds at O–H and loses I as HI, with or without a helper, whose own adsorption counts in energies from the gas", "what_changes": "the helping molecule", "here": "one NMe₃ from the gas, which leaves bound to the hydrogen halide"}], "method": {"slab": "The slab was cut from the bulk crystal, with two sheets of tetrahedra. Its lowest layers are held at the bulk's places, and their cut bonds are capped with H. Its top was annealed with the learned potential PET-MAD-S 1.6, and r²SCAN+rVV10 then chose among several forms. The cell has r²SCAN+rVV10's own lattice constants. For this record DFT relaxed all but the 40 held atoms of the slab's 112 (Si₃₂H₁₆O₆₄), in a periodic cell of 12.86 by 12.86 Å at 99° (1.63 nm²) that is 25 Å high. Any DFT that went into making the slab beforehand, as for its lattice constants, was done in our DFT code, another plane-wave PAW code.", "dft": "Plane-wave PAW DFT in VASP 6.6.1, with a cutoff of 500 eV, the Γ point alone, Gaussian smearing of 0.01 eV and a dipole correction. Each gas is one molecule in a box, at the same cutoff. The PAW datasets are VASP's C_GW_new, H_GW, I, N_GW_new, O_GW_new and Si, whose projectors are applied in real space on slabs. Structures were converged on r²SCAN+rVV10's own forces, to 0.03 eV/Å unless a doubt says otherwise, by our optimiser, in which a learned potential only chooses the next point. Each energy is then a single point from a fresh start, with its total moment held at a whole number. Where a closed shell on a slab had orbitals that polarise easily, or a narrow gap, a start with opposed moments was tried too, and a triplet if that won, if the gap was narrow or, in r²SCAN+rVV10, if one atom had filled and empty levels close together. A molecule with a small gap was tried at other total moments. Other methods began from r²SCAN+rVV10's moments, and on a slab kept an open shell's total. The lowest state is given, and that search can miss a lower one. The values in HSE06-D3(BJ), rev-vdW-DF2 and RPBE are such single points on r²SCAN+rVV10's structures, and not those methods' own minima or saddles. RPBE has no dispersion term, so can put a state that dispersion binds, as it does a large adsorbed molecule, far too high. Short launches in RPBE start each run, seed its spins, and print the charges of r²SCAN+rVV10's orbitals, which they then hold still. Their energies and forces, of which VASP can warn, aren't used.", "search": "Paths were searched with the potential PET-MAD (PET-MAD-S 1.6, learned from r²SCAN without spin), with D3(BJ) added. From 4 choices of reacting atoms it relaxed 288 poses with the bonds half made, tried to climb from 37 of them to saddles, and drove the bonds from 20 other starts, and found 6 paths, repeats included. A second learned potential made 185 further searches for saddles and relaxed 200 poses of the adsorbed gas. 6 of the lowest paths were then tried in DFT. The record gives one that runs downhill from the gas if there is one, and otherwise the lowest, preferring those without side reactions. Each saddle has a negative curvature in DFT, and was followed down on both sides. A lower path, or another reaction altogether, may exist. Any barrier between the gas and the path's start wasn't searched for in DFT.", "clusters": "A value “on a cluster” is the slab's in HSE06-D3(BJ), plus the named method's less HSE06-D3(BJ)'s on C3H15I2NOSi2, which is cut from each structure around the reacting atoms, with H on its 3 cut bonds. A gas is its own cluster. Those runs are PySCF's, all-electron and scalar-relativistic (X2C), with density fitting and no counterpoise correction. The functionals are in x2c-TZVPPall with added diffuse functions, and the VV10 and rVV10 terms are evaluated on densities that were converged without them. CCSD(T) is on restricted Hartree–Fock orbitals in x2c-TZVPPall, with a frozen core, and without the empty natural orbitals that MP2 and HSE06 hardly fill. MP2 adds those orbitals and the step to x2c-QZVPPall with diffuse functions, without extrapolating. Whatever the cluster leaves out, such as most of a molecule's binding by dispersion, stays the hybrid's. As a test of the cut, the change from r²SCAN+rVV10 to HSE06-D3(BJ) in the barrier differs by 0.01 eV between cluster and slab, or 4% of that value. In six other cases, ωB97M-V's values on a cluster lay a mean 0.07 eV (6%) from its values on the whole slab in our DFT code, mostly binding more, and 0.19 eV (25%) for one adsorption.", "zero_point_terms": "They are harmonic, from the vibrations of 12 atoms at and around the reacting bonds, with all the others held. Each is for r²SCAN+rVV10's own states, and needn't suit a method whose value is between others. None is given for a value whose free molecule isn't wholly among those atoms. DFT's are from central differences of 0.03 Å, which soften the turning of an X–H, so that a free H₂'s or HF's reads up to about 200i cm⁻¹. "}, "known_errors": ["This sort of step missed our check against measurements. Against 4 measured apparent activation energies, of silanes with silica's OH and of water with Al–CH₃, with zero-point terms added, r²SCAN+rVV10 was off by 0.27 eV on average (31% of their mean size), and too low in 2. On the same structures the error was 0.26 eV (30%) in HSE06-D3(BJ), 0.28 eV (33%) in rev-vdW-DF2, 0.48 eV (56%) in RPBE. Of 5 differences over 0.3 eV between those cases, r²SCAN+rVV10 had the right sign in 3, and was off by 0.45 eV (55%) on average. One reference was measured in supercritical CO₂, and one is our slope through two measured rates. No barrier of a metal precursor, or on a nitride, was checked. As a rough test of energies, one molecule's ligand exchanges in r²SCAN+rVV10 released this share of a whole cycle's measured heat, which includes the film's condensation: 72% for Al₂O₃. These checks, and any counts of repeated searches, are from calculations in our DFT code, another code. On our DFT code's structures for 81 cases, VASP's barriers and energies differed from that code's by a mean 0.016 eV in r²SCAN+rVV10 (1.4% of their mean size), by 0.009 eV or less in HSE06-D3(BJ) and RPBE (under 1%), and by 0.031 eV in rev-vdW-DF2 (3%). In the 38 quickest of 64 cases that were repeated whole, r²SCAN+rVV10's values differed by a median 0.013 eV (1%). But three of those searches ended with another path or site, and had values up to fourfold, or 1.5 eV, apart.", "In 97 random steps of this kind, searched with one potential, a second search with twice the tries found a path more than 0.1 eV lower, or one with no barrier, in 16, where barriers averaged 0.9 eV. Three slower ones hadn't ended, and neither search can find a mechanism that wasn't among its routes.", "In our DFT code, a finer k-mesh moved barriers and reaction energies by under 0.01 eV on average (under 1%), and by 0.17 eV at most.", "Energies are electronic ones, extrapolated to no smearing, with no zero-point, thermal or entropy terms and no spin–orbit coupling. They hold for this slab and coverage, and the slab's size wasn't varied for this case."], "reacting_bonds": {"site_and_mechanism": "at an OH bonded to one Si, with that group's own hydrogen, with NMe₃ taking the proton", "bonds_to_form": ["Si113–O105"], "bonds_to_break": ["O105–H109", "Si113–I116"], "pairs_that_the_search_drew_together": ["H109–N119", "H109–I116"]}, "outcome": "Two saddles were found on the path. The path's largest rise is from the path's end to the products apart.", "values": [{"quantity": "barrier", "definition": "The energy of saddle 1 less that of the adsorbed complex. It's the path's largest rise from a minimum to a later saddle. The path itself starts 0.27 eV above the latter, and no barrier between those two was calculated.", "eV": {"r²SCAN+rVV10": 0.3, "CCSD(T) on a cluster": 0.37, "HSE06-D3(BJ)": 0.29, "rev-vdW-DF2": 0.27, "RPBE": 0.35, "ωB97M-V on a cluster": 0.36}, "agreement": "The slab's 3 methods with dispersion span 0.03 eV, or 10% of r²SCAN+rVV10's value.", "zero_point_term_to_add_eV": {"r²SCAN+rVV10": -0.06}}, {"quantity": "saddle's energy from the gas", "definition": "The energy of saddle 1 less that of the reactants apart. It's negative where the saddle lies below the gas's level.", "eV": {"r²SCAN+rVV10": -1.14, "CCSD(T) on a cluster": -1.17, "HSE06-D3(BJ)": -1.27, "rev-vdW-DF2": -1.06, "RPBE": 0.44, "ωB97M-V on a cluster": -1.2}, "agreement": "The slab's 3 methods with dispersion agree on the sign, and span 0.21 eV, or 18% of r²SCAN+rVV10's value. RPBE, without dispersion, has the opposite sign to r²SCAN+rVV10."}, {"quantity": "reverse barrier", "definition": "The energy of saddle 1 less that of the path's end. It's the largest such rise on the way back from the path's end.", "eV": {"r²SCAN+rVV10": 1.49, "CCSD(T) on a cluster": 1.6, "HSE06-D3(BJ)": 1.47, "rev-vdW-DF2": 1.34, "RPBE": 1.46, "ωB97M-V on a cluster": 1.6}, "agreement": "The slab's 3 methods with dispersion span 0.15 eV, or 10% of r²SCAN+rVV10's value.", "zero_point_term_to_add_eV": {"r²SCAN+rVV10": -0.12}}, {"quantity": "largest rise", "definition": "Each method's own largest rise from one state to a later one, between the reactants and the products, among the states that it calculated. In r²SCAN+rVV10 it's from the path's end to the products apart.", "eV": {"r²SCAN+rVV10": 1.22, "CCSD(T) on a cluster": 1.27, "HSE06-D3(BJ)": 1.29, "rev-vdW-DF2": 1.17, "RPBE": 0.44, "ωB97M-V on a cluster": 1.31}, "agreement": "The slab's 3 methods with dispersion span 0.12 eV, or 10% of r²SCAN+rVV10's value."}, {"quantity": "adsorption energy", "definition": "The energy of the adsorbed complex less that of the reactants apart. It's negative where the gas binds. Only places near the reacting sites were searched. In that state Si113–I117 is already 21% longer than in the gas, so the molecule is partly split, and a whole one may bind far less.", "eV": {"r²SCAN+rVV10": -1.44, "CCSD(T) on a cluster": -1.54, "HSE06-D3(BJ)": -1.56, "rev-vdW-DF2": -1.34, "RPBE": 0.09, "ωB97M-V on a cluster": -1.57}, "agreement": "The slab's 3 methods with dispersion agree on the sign, and span 0.22 eV, or 15% of r²SCAN+rVV10's value. RPBE, without dispersion, has the opposite sign to r²SCAN+rVV10."}, {"quantity": "reaction energy", "definition": "The energy of the products apart less that of the reactants apart. It's negative where the step releases energy. The surface after was relaxed from this path's end, and may not be in its lowest form.", "eV": {"r²SCAN+rVV10": -1.41, "CCSD(T) on a cluster": -1.5, "HSE06-D3(BJ)": -1.45, "rev-vdW-DF2": -1.23, "RPBE": -0.73, "ωB97M-V on a cluster": -1.49}, "agreement": "The slab's 3 methods with dispersion agree on the sign, and span 0.22 eV, or 16% of r²SCAN+rVV10's value. RPBE, without dispersion, has the same sign as r²SCAN+rVV10."}, {"quantity": "reaction energy to the lowest product found", "definition": "The same equation's energy, to the lowest product of a separate search over sites and conformers, which a learned potential proposed and DFT relaxed. No path to that product was calculated. This case's series take this value. Its route or site, before it relaxed: at an OH bonded to one Si, with that group's own hydrogen, with NMe₃ taking the proton. In it O105 is bonded to Si81 and Si113; Si113 is bonded to H114, H115, O105 and I116.", "eV": {"r²SCAN+rVV10": -1.5, "HSE06-D3(BJ)": -1.49, "rev-vdW-DF2": -1.3, "RPBE": -0.71}, "agreement": "The slab's 3 methods with dispersion agree on the sign, and span 0.20 eV, or 13% of r²SCAN+rVV10's value. RPBE, without dispersion, has the same sign as r²SCAN+rVV10."}, {"quantity": "reaction energy before anything leaves", "definition": "The energy of the path's end less that of the reactants apart.", "eV": {"r²SCAN+rVV10": -2.63, "CCSD(T) on a cluster": -2.77, "HSE06-D3(BJ)": -2.74, "rev-vdW-DF2": -2.4, "RPBE": -1.02, "ωB97M-V on a cluster": -2.8}, "agreement": "The slab's 3 methods with dispersion agree on the sign, and span 0.34 eV, or 13% of r²SCAN+rVV10's value. RPBE, without dispersion, has the same sign as r²SCAN+rVV10."}, {"quantity": "desorption energy of what leaves", "definition": "The energy of the products apart less that of the path's end. It includes the surface's relaxation afterwards, and no barrier to it was searched for.", "eV": {"r²SCAN+rVV10": 1.22, "CCSD(T) on a cluster": 1.27, "HSE06-D3(BJ)": 1.29, "rev-vdW-DF2": 1.17, "RPBE": 0.29, "ωB97M-V on a cluster": 1.31}, "agreement": "The slab's 3 methods with dispersion agree on the sign, and span 0.12 eV, or 10% of r²SCAN+rVV10's value. RPBE, without dispersion, has the same sign as r²SCAN+rVV10."}], "rate_constants": {"about": "log₁₀ of rates in s⁻¹ over one saddle at one site, by harmonic transition-state theory. Each takes its method's energies, and r²SCAN+rVV10's quantum vibrations of the atoms that the zero-point terms cover, with those under 50 cm⁻¹ raised to that. The spread is that of the methods with dispersion. It isn't the whole error, since tunnelling, other paths, anharmonic motion and the other atoms' entropy are left out. None is given where a barrier is too low for the theory, or from a molecule that the method binds by under 3kT. They haven't been checked against measurements, and aren't rates of growth or etching.", "tables": [{"of": "From the adsorbed complex over saddle 1. The molecule can desorb instead, so this doesn't rank gases by how readily they react. Another stretch of the step rises by more than this barrier, so the whole step can be slower.", "rates": [{"celsius": 100, "log10_per_second": {"r²SCAN+rVV10": 9.1, "CCSD(T) on a cluster": 8.2, "HSE06-D3(BJ)": 9.3, "rev-vdW-DF2": 9.5, "RPBE": null, "ωB97M-V on a cluster": 8.2}, "spread_in_decades": 1.3}, {"celsius": 200, "log10_per_second": {"r²SCAN+rVV10": 9.8, "CCSD(T) on a cluster": 9.1, "HSE06-D3(BJ)": 9.9, "rev-vdW-DF2": 10.1, "RPBE": null, "ωB97M-V on a cluster": 9.1}, "spread_in_decades": 1.0}, {"celsius": 300, "log10_per_second": {"r²SCAN+rVV10": 10.2, "CCSD(T) on a cluster": 9.6, "HSE06-D3(BJ)": 10.3, "rev-vdW-DF2": 10.4, "RPBE": null, "ωB97M-V on a cluster": 9.6}, "spread_in_decades": 0.8}, {"celsius": 400, "log10_per_second": {"r²SCAN+rVV10": 10.5, "CCSD(T) on a cluster": 10.0, "HSE06-D3(BJ)": 10.6, "rev-vdW-DF2": 10.7, "RPBE": null, "ωB97M-V on a cluster": 10.0}, "spread_in_decades": 0.7}]}, {"of": "Backwards from the path's end over saddle 1. The molecule can desorb instead, so this doesn't rank gases by how readily they react.", "rates": [{"celsius": 100, "log10_per_second": {"r²SCAN+rVV10": -6.4, "CCSD(T) on a cluster": -7.9, "HSE06-D3(BJ)": -6.2, "rev-vdW-DF2": -4.4, "RPBE": -6.0, "ωB97M-V on a cluster": -7.9}, "spread_in_decades": 3.5}, {"celsius": 200, "log10_per_second": {"r²SCAN+rVV10": -2.5, "CCSD(T) on a cluster": -3.7, "HSE06-D3(BJ)": -2.3, "rev-vdW-DF2": -0.9, "RPBE": -2.1, "ωB97M-V on a cluster": -3.7}, "spread_in_decades": 2.8}, {"celsius": 300, "log10_per_second": {"r²SCAN+rVV10": 0.1, "CCSD(T) on a cluster": -0.9, "HSE06-D3(BJ)": 0.3, "rev-vdW-DF2": 1.4, "RPBE": 0.4, "ωB97M-V on a cluster": -0.9}, "spread_in_decades": 2.3}, {"celsius": 400, "log10_per_second": {"r²SCAN+rVV10": 1.9, "CCSD(T) on a cluster": 1.1, "HSE06-D3(BJ)": 2.1, "rev-vdW-DF2": 3.0, "RPBE": 2.1, "ωB97M-V on a cluster": 1.1}, "spread_in_decades": 1.9}]}]}, "notes": ["HSE06-D3(BJ)'s exact exchange is on VASP's coarser grid (PRECFOCK = Fast). "], "states": {"about": "All of these are r²SCAN+rVV10's, unless a key names another method. An atom's number is its place in the cell, and a bonded neighbour is any atom within about 1.3 times the sum of the covalent radii, which at a saddle can be a mere contact. Energies count from the surface before the step, with any arriving gas far away. An imaginary wavenumber is from DFT's curvature along a direction that the optimiser's model gave, so its size is roughly a lower limit. Stiff vibrations are the harmonic ones above 1300 cm⁻¹, of the atoms around the reacting bonds alone. A slab's gap and edges are those of the whole thin slab at its k-points, surface states and underside included, so they aren't the material's own. Where a molecule has no bound empty level, its LUMO is a state of its box. The dipole is the whole cell's, and is positive where its positive end is on top. Bader's charges are from VASP's smooth valence density, in basins that critic2 found, and in tests lay up to 0.23 e from those of our DFT code (about 6% of Si's, and 10% of H's). ", "in_order": [{"state": "the surface before the step", "is": "a minimum", "lengths_Å": {"O105–H109": 0.96}, "stiff_vibrations_per_cm": [3772], "bonded_neighbours_Å": {"O105": "H109 0.96, Si81 1.63", "H109": "O105 0.96"}, "bader_charges_e": {"O105": -1.47, "H109": 0.68}, "gap_eV": {"r²SCAN+rVV10": 6.71, "HSE06-D3(BJ)": 7.75}, "band_edges_from_the_vacuum_eV": {"r²SCAN+rVV10": {"highest_filled": -8.31, "lowest_empty": -1.59}, "HSE06-D3(BJ)": {"highest_filled": -9.19, "lowest_empty": -1.44}}, "dipole_e_Å": -0.1}, {"state": "the first arriving gas", "is": "a molecule of SiH₂I₂", "lengths_Å": {"Si113–I116": 2.43}, "stiff_vibrations_per_cm": [2241, 2260], "bonded_neighbours_Å": {"Si113": "H114 1.48, H115 1.48, I117 2.43, I116 2.43", "I116": "Si113 2.43"}, "bader_charges_e": {"Si113": 2.34, "I116": -0.56}, "homo_lumo_gap_eV": {"r²SCAN+rVV10": 4.9, "HSE06-D3(BJ)": 5.48}}, {"state": "the second arriving gas", "is": "a molecule of C₃H₉N", "bonded_neighbours_Å": {"N119": "C121 1.45, C118 1.45, C120 1.45"}, "bader_charges_e": {"N119": -1.11}, "homo_lumo_gap_eV": {"r²SCAN+rVV10": 4.93, "HSE06-D3(BJ)": 5.36}}, {"state": "the adsorbed complex", "is": "a minimum off the path, the lowest that was found with the gas whole, which may lie at another site", "energy_eV": -1.44, "lengths_Å": {"Si113–I116": 2.45, "I117–H111": 2.5, "I117–H109": 2.63}, "stiff_vibrations_per_cm": [2256, 2350, 3552], "bonded_neighbours_Å": {"H109": "O105 0.97", "H111": "O107 0.98", "Si113": "H114 1.46, H115 1.47, N119 1.98, I116 2.45, I117 2.94", "I116": "Si113 2.45", "I117": "Si113 2.94"}, "bader_charges_e": {"H109": 0.66, "H111": 0.63, "Si113": 2.42, "I116": -0.53, "I117": -0.62, "sum over the atoms from the gas": 0.14}, "gap_eV": {"r²SCAN+rVV10": 4.11, "HSE06-D3(BJ)": 4.74}, "dipole_e_Å": 0.38, "other_bonds_since_the_reactants": "Si113–N119 formed"}, {"state": "the path's start", "is": "a minimum", "energy_eV": -1.16, "lengths_Å": {"Si113–O105": 3.0, "O105–H109": 1.04, "Si113–I116": 2.45, "H109–N119": 1.6, "H109–I116": 3.83}}, {"state": "saddle 1", "is": "a saddle", "energy_eV": -1.14, "lengths_Å": {"Si113–O105": 2.48, "O105–H109": 1.11, "Si113–I116": 2.47, "H109–N119": 1.45, "H109–I116": 3.68}, "angles_deg": {"H109–O105–Si113": 102, "I116–Si113–O105": 85}, "stiff_vibrations_per_cm": [1333, 1421, 1504, 2299, 2342], "bonded_neighbours_Å": {"O105": "H109 1.11, Si81 1.61", "H109": "O105 1.11", "Si113": "H114 1.46, H115 1.46, I116 2.47, I117 2.51", "I116": "Si113 2.47", "N119": "C120 1.47, C118 1.47, C121 1.47"}, "bader_charges_e": {"O105": -1.51, "H109": 0.62, "Si113": 2.34, "I116": -0.52, "N119": -1.13}, "gap_eV": {"r²SCAN+rVV10": 4.53, "HSE06-D3(BJ)": 5.19}, "dipole_e_Å": 0.22}, {"state": "intermediate 1", "is": "a minimum", "energy_eV": -1.78, "lengths_Å": {"Si113–O105": 1.74, "O105–H109": 1.8, "Si113–I116": 2.52, "H109–N119": 1.04, "H109–I116": 3.93}, "stiff_vibrations_per_cm": [1457, 1496, 2235, 2329, 3049], "bonded_neighbours_Å": {"O105": "Si81 1.62, Si113 1.74", "H109": "N119 1.04", "Si113": "H114 1.46, H115 1.47, O105 1.74, I116 2.52, I117 2.88", "I116": "Si113 2.52", "N119": "H109 1.04, C120 1.49, C121 1.49, C118 1.49"}, "bader_charges_e": {"O105": -1.63, "H109": 0.55, "Si113": 2.52, "I116": -0.56, "N119": -1.16}, "gap_eV": {"r²SCAN+rVV10": 3.61, "HSE06-D3(BJ)": 4.24}, "dipole_e_Å": 0.02}, {"state": "saddle 2", "is": "a saddle", "energy_eV": -1.64, "lengths_Å": {"Si113–O105": 1.7, "O105–H109": 2.3, "Si113–I116": 2.74, "H109–N119": 1.03, "H109–I116": 2.67}, "angles_deg": {"H109–O105–Si113": 83, "I116–Si113–O105": 85}, "stiff_vibrations_per_cm": [1381, 1429, 2191, 2214, 3214], "bonded_neighbours_Å": {"O105": "Si81 1.62, Si113 1.70", "H109": "N119 1.03", "Si113": "H115 1.48, H114 1.48, O105 1.70, I117 2.69, I116 2.74", "I116": "Si113 2.74", "N119": "H109 1.03, C120 1.49, C121 1.49, C118 1.49"}, "bader_charges_e": {"O105": -1.64, "H109": 0.49, "Si113": 2.46, "I116": -0.54, "N119": -1.13}, "gap_eV": {"r²SCAN+rVV10": 3.35, "HSE06-D3(BJ)": 4.0}, "dipole_e_Å": 0.42}, {"state": "the path's end", "is": "a minimum", "energy_eV": -2.63, "lengths_Å": {"Si113–O105": 1.62, "O105–H109": 4.85, "Si113–I116": 4.24, "H109–N119": 1.05, "H109–I116": 2.56}, "stiff_vibrations_per_cm": [1378, 1453, 2243, 2287, 3020], "bonded_neighbours_Å": {"O105": "Si113 1.62, Si81 1.62", "H109": "N119 1.05", "Si113": "H115 1.47, H114 1.48, O105 1.62, I117 2.47", "I116": "none", "N119": "H109 1.05, C120 1.48, C118 1.49, C121 1.49"}, "bader_charges_e": {"O105": -1.63, "H109": 0.49, "Si113": 2.67, "I116": -0.71, "N119": -1.14}, "gap_eV": {"r²SCAN+rVV10": 4.24, "HSE06-D3(BJ)": 4.72}, "dipole_e_Å": 0.44}, {"state": "the surface after the step", "is": "a minimum", "lengths_Å": {"Si113–O105": 1.63}, "stiff_vibrations_per_cm": [2250, 2263], "bonded_neighbours_Å": {"O105": "Si113 1.63, Si81 1.63", "Si113": "H114 1.47, H115 1.47, O105 1.63, I117 2.45"}, "bader_charges_e": {"O105": -1.64, "Si113": 2.67}, "gap_eV": {"r²SCAN+rVV10": 5.87, "HSE06-D3(BJ)": 6.45}, "band_edges_from_the_vacuum_eV": {"r²SCAN+rVV10": {"highest_filled": -7.26, "lowest_empty": -1.39}, "HSE06-D3(BJ)": {"highest_filled": -7.73, "lowest_empty": -1.28}}, "dipole_e_Å": 0.14}, {"state": "the leaving gas", "is": "a molecule of C₃H₁₀NI", "lengths_Å": {"H109–N119": 1.12, "H109–I116": 2.1}, "stiff_vibrations_per_cm": [1431, 1433, 1995], "bonded_neighbours_Å": {"H109": "N119 1.12, I116 2.10", "I116": "H109 2.10", "N119": "H109 1.12, C121 1.48, C118 1.48, C120 1.48"}, "bader_charges_e": {"H109": 0.45, "I116": -0.74, "N119": -1.14}, "homo_lumo_gap_eV": {"r²SCAN+rVV10": 4.3, "HSE06-D3(BJ)": 4.36}}]}, "structures": {"about": "Positions in Å of the reacting groups and the atoms that hold them, with the vacuum along +z. The slab is periodic in its plane, so two bonded atoms may be printed a cell apart. The minima and saddles are r²SCAN+rVV10's.", "the path's start": "Si81 5.14 12.25 12.86; O105 5.03 11.63 14.34; H109 5.83 11.73 14.99; Si113 3.05 12.37 16.47; H114 2.74 12.80 15.09; H115 4.37 12.80 16.94; I116 2.88 9.93 16.62; I117 1.38 13.40 17.93; C118 7.11 10.26 16.34; N119 7.10 11.68 15.97; C120 7.10 12.52 17.17; C121 8.27 12.01 15.14; H122 6.23 10.04 16.94; H123 7.10 9.65 15.44; H124 8.01 10.00 16.92; H125 6.98 13.57 16.89; H126 8.05 12.41 17.72; H127 6.29 12.23 17.83; H128 8.20 11.48 14.19; H129 9.20 11.73 15.65; H130 8.28 13.08 14.94", "saddle 1": "Si81 5.18 12.28 12.88; O105 5.06 11.75 14.40; H109 5.96 11.76 15.05; Si113 3.25 12.28 16.01; H114 2.85 12.81 14.72; H115 4.44 12.81 16.68; I116 3.08 9.83 16.31; I117 1.39 13.15 17.46; C118 7.11 10.20 16.27; N119 7.12 11.62 15.91; C120 7.12 12.46 17.11; C121 8.30 11.94 15.08; H122 6.25 10.00 16.90; H123 7.05 9.59 15.37; H124 8.03 9.93 16.81; H125 7.02 13.51 16.82; H126 8.06 12.34 17.67; H127 6.29 12.19 17.75; H128 8.22 11.43 14.13; H129 9.22 11.63 15.59; H130 8.33 13.01 14.90", "saddle 2": "Si81 5.11 12.30 12.83; O105 4.84 11.77 14.34; H109 5.86 10.73 16.12; Si113 3.90 12.48 15.57; H114 3.53 13.69 14.81; H115 4.90 12.75 16.63; I116 3.33 9.89 16.27; I117 1.80 13.15 17.11; C118 6.98 9.07 16.49; N119 6.82 10.56 16.46; C120 6.93 11.12 17.83; C121 7.75 11.22 15.51; H122 6.28 8.67 17.22; H123 6.76 8.68 15.50; H124 8.01 8.85 16.75; H125 6.83 12.21 17.78; H126 7.90 10.85 18.24; H127 6.12 10.71 18.44; H128 7.56 10.83 14.51; H129 8.78 10.99 15.81; H130 7.57 12.29 15.53", "the path's end": "Si81 5.10 12.31 12.77; O105 4.97 11.64 14.24; H109 4.58 7.11 15.93; Si113 5.29 12.08 15.77; H114 6.60 12.74 15.87; H115 5.15 10.93 16.67; I116 2.65 8.78 16.09; I117 3.64 13.78 16.49; C118 5.94 5.56 15.58; N119 5.35 6.62 16.44; C120 4.73 6.05 17.66; C121 6.35 7.67 16.77; H122 5.14 4.90 15.23; H123 6.42 6.03 14.73; H124 6.67 5.00 16.16; H125 4.25 6.86 18.21; H126 5.51 5.57 18.26; H127 3.98 5.32 17.36; H128 6.75 8.07 15.84; H129 7.15 7.22 17.36; H130 5.84 8.45 17.33"}, "run_times": ["search for the step's paths with the learned potential PET-MAD and D3(BJ) (130 atoms): 12,090 s on 16 vCPUs (AMD EPYC).", "first guesses at the step's saddles with the learned potential PET-MAD and D3(BJ) (130 atoms): 809 s on 16 vCPUs (AMD EPYC).", "searches for saddles and their ends with a learned potential, and not DFT, 3 runs (130 atoms): 69 to 500 s each on one shared H100.", "relaxations with a learned potential, and not DFT, 2 runs (115 to 130 atoms): 33 to 47 s each on one shared H100.", "checks of the proposed structures with the learned potential PET-MAD and D3(BJ), 2 runs (130 atoms): 96 to 465 s each on 8 vCPUs (AMD EPYC).", "search for the lowest product with the learned potential PET-MAD and D3(BJ) (130 atoms): 633 s on 16 vCPUs (AMD EPYC).", "single points of a molecule or a capped cluster in HSE06-D3(BJ), ωB97M-V, r²SCAN+rVV10, in a triple-zeta basis, in PySCF, 5 runs (5 to 15 atoms): 24 to 122 s each on 8 vCPUs (AMD EPYC).", "CCSD(T) of a molecule or a capped cluster in a triple-zeta basis, with MP2 in a quadruple-zeta one, in PySCF, 5 runs (5 to 15 atoms): 13 to 167 s each on 8 vCPUs (AMD EPYC).", "single points of a molecule or a capped cluster in HSE06-D3(BJ), ωB97M-V, r²SCAN+rVV10, in a triple-zeta basis, in PySCF, 5 runs (24 atoms): 179 to 211 s each on 16 vCPUs (AMD EPYC, Intel Xeon).", "CCSD(T) of a molecule or a capped cluster in a triple-zeta basis, with MP2 in a quadruple-zeta one, in PySCF, in which at least one calculation stopped for want of memory, 5 runs (24 atoms): 76 to 198 s each on 16 vCPUs (AMD EPYC, Intel Xeon).", "CCSD(T) of a molecule or a capped cluster in a triple-zeta basis, with MP2 in a quadruple-zeta one, in PySCF, 5 runs (24 atoms): 1,264 to 1,669 s each on 32 vCPUs (AMD EPYC)."]}